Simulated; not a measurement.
{"formula": "LaCoRuO6", "space_group": "P312", "property": "plasma frequency and Fermi velocity", "method": {"name": "r²SCAN+U (U = 2.3 eV on Co)", "program": "The DFT code and BoltzTraP2 26.3.1", "known_error": "In our tests on 28 metals, its plasma frequencies missed the measured ones by 13% in the median and were mostly too high, most of all in the magnets Fe and FeSn, at 1.7 and 2.6 times the measured."}, "notes": ["BoltzTraP2 interpolated the bands from 231 irreducible k-points. The sums over the Fermi surface are at 300 K, without spin–orbit coupling. The plasma frequency is Drude's, unscreened. All electrons are taken to have one mean free path λ, which isn't calculated. Correlations that make electrons heavier are left out.", "These figures depend on the U, and this method can leave a real Mott insulator metallic.", "These are the figures of the magnetic order that is given, and can change much with that order.", "The remaining notes are on the crystal's structure and ground state.", "r²SCAN+U can choose the wrong magnetic order, or give one to a crystal that really has none."], "caution": "The crystal's structure or ground state is in some doubt; see the notes after the results.", "structure": {"cell": {"a": 5.029, "c": 5.155}, "sites": [["La", "1a", 0, 0, 0], ["Co", "1d", "1/3", "2/3", 0.5], ["Ru", "1f", "2/3", "1/3", 0.5], ["O", "6l", 0.0047, 0.3802, 0.7054]], "relaxed_in": "r²SCAN+U (U = 2.3 eV on Co)", "starting_structure": "a calculated one from the Alexandria database"}, "values": {"plasma_frequency_eV": 1.23, "rms_fermi_velocity_1e5_m_per_s": 1.36, "resistivity_times_mean_free_path_1e-16_ohm_m2": 46.2, "lowest_plasma_frequency_eV": 1.21, "highest_plasma_frequency_eV": 1.26, "resistivity_times_mean_free_path_along_best_axis_1e-16_ohm_m2": 43.1, "resistivity_times_mean_free_path_along_worst_axis_1e-16_ohm_m2": 48.0, "spin_polarisation_of_current_percent": 100}, "ground_state": {"method": "r²SCAN+U", "program": "dft", "energy_above_hull_meV_per_atom": 39, "magnetic_order": "ferromagnetic"}, "notes_on_the_results": {"notes": ["The plasma frequency is 1.21 eV in the ab plane and 1.26 along c, with a root mean square of 1.23.", "The resistivity times λ is 48.0 × 10⁻¹⁶ Ω m² in the ab plane and 43.1 along c, with a harmonic mean of 46.2.", "The mean plasma frequency is 1.23 eV for the majority spin and 0.00 eV for the minority spin, which add in squares. In these sums the two spins have 0.39 and 0.00 states per eV and atom. With one relaxation time, the current's spin polarisation is 100%, in favour of the majority spin.", "The remaining notes are on the crystal's structure and ground state.", "The Ru ions lie on a symmetry axis and, by a rough count from the net moment, may have their d level partly filled. Uniform strains that split it led to no clearly lower state, but no run started from a Jahn–Teller distortion that alternates from ion to ion. So r²SCAN+U could have missed a gap that needs such a distortion, or an order of the orbitals or charges.", "The crystal comes out as a metal with its U, which suits insulators: a U favours moments, and an order of charges or orbitals that would open a gap can be missed.", "The ground state leaves out spin–orbit coupling, which is strong on Ru, and can change or remove the moments, and with them the order and any gap."]}, "run_times": {"this_property": ["r²SCAN+U single point with band energies, 3 runs (9 atoms, 10×10×10 k-mesh, spin-polarised): from 24 s (bands at 231 k-points) to 41 s (bands at 320 k-points) on 16 vCPUs (AMD EPYC), summing to 94 s.", "BoltzTraP2, band interpolation and Boltzmann transport, 2 runs (9 atoms, 4 bands): 4 s (88 irreducible k-points) and 5 s (231 irreducible k-points) on 4 vCPUs (AMD EPYC).", "Together these used 26 vCPU-minutes."]}}